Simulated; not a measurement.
{"formula": "SrMg14VO16", "space_group": "Pmmm", "property": "electric field gradients and quadrupole couplings", "method": {"name": "r²SCAN+U (U = 1 eV on V)", "program": "dft", "known_error": "In our tests on 74 crystals, none a known magnet or with a U, 83 quadrupole couplings lay typically 10% from the measured ones, but small ones can be far off, and in four salts with nearly degenerate d orbitals Fe's Mössbauer splittings were mostly 1.6 to 3 times too large."}, "notes": ["The gradients are for atoms at rest. Vzz is the tensor's principal value of largest size. A coupling is the size of eQVzz/h, for the isotope's tabulated quadrupole moment Q (Stone, IAEA, INDC(NDS)-0833, 2021). A site's number counts its element's sites in the structure's order.", "The gradients are those of the magnetic state, whose order, uneven filling of the orbitals or slight distortion can give a site a gradient or an asymmetry that the structure's symmetry forbids. Where it makes a site's atoms differ, the largest is given. An NQR line leaves out the hyperfine field of that order, which would split it.", "The remaining notes are on the crystal's structure and ground state.", "In our tests on oxides, the gap in r²SCAN with a U missed measured ones by 0.5 eV on average, and was about as often too wide as too narrow.", "r²SCAN+U can choose the wrong magnetic order, or give one to a crystal that really has none."], "caution": "Some of these results are doubtful; see the notes after them.", "values": {"sites": {"Sr": {"Vzz_1e21_V_per_m2": -13.1, "asymmetry": 0.2, "isotope": "87Sr", "quadrupole_coupling_size_MHz": 96.8, "highest_NQR_line_MHz": 16.1}, "Mg1": {"Vzz_1e21_V_per_m2": -3.64, "asymmetry": 0.12, "isotope": "25Mg", "quadrupole_coupling_size_MHz": 17.5, "highest_NQR_line_MHz": 5.24}, "Mg2": {"Vzz_1e21_V_per_m2": 0.8, "asymmetry": 0.53, "isotope": "25Mg", "quadrupole_coupling_size_MHz": 3.85, "highest_NQR_line_MHz": 1.1}, "Mg3": {"Vzz_1e21_V_per_m2": -0.47, "asymmetry": 0.18, "isotope": "25Mg", "quadrupole_coupling_size_MHz": 2.25, "highest_NQR_line_MHz": 0.669}, "Mg4": {"Vzz_1e21_V_per_m2": 0.3, "asymmetry": 0.7, "isotope": "25Mg", "quadrupole_coupling_size_MHz": 1.46, "highest_NQR_line_MHz": 0.407}, "Mg5": {"Vzz_1e21_V_per_m2": 0.32, "asymmetry": 0.67, "isotope": "25Mg", "quadrupole_coupling_size_MHz": 1.52, "highest_NQR_line_MHz": 0.426}, "Mg6": {"Vzz_1e21_V_per_m2": 0.24, "asymmetry": 0.9, "isotope": "25Mg", "quadrupole_coupling_size_MHz": 1.16, "highest_NQR_line_MHz": 0.312}, "Mg7": {"Vzz_1e21_V_per_m2": -0.43, "asymmetry": 0.42, "isotope": "25Mg", "quadrupole_coupling_size_MHz": 2.05, "highest_NQR_line_MHz": 0.594}, "V": {"Vzz_1e21_V_per_m2": -7.28, "asymmetry": 0.08, "Vzz_axis": "along c (towards a neighbouring O)", "isotope": "51V", "quadrupole_coupling_size_MHz": 9.16, "highest_NQR_line_MHz": 1.96}, "O1": {"Vzz_1e21_V_per_m2": -9.83, "asymmetry": 0.02, "isotope": "17O", "quadrupole_coupling_size_MHz": 6.09, "highest_NQR_line_MHz": 1.83}, "O2": {"Vzz_1e21_V_per_m2": 1.52, "asymmetry": 0.74, "isotope": "17O", "quadrupole_coupling_size_MHz": 0.938, "highest_NQR_line_MHz": 0.259}, "O3": {"Vzz_1e21_V_per_m2": 1.31, "asymmetry": 0.02, "isotope": "17O", "quadrupole_coupling_size_MHz": 0.81, "highest_NQR_line_MHz": 0.243}, "O4": {"Vzz_1e21_V_per_m2": -0.22, "asymmetry": 0.89, "isotope": "17O", "quadrupole_coupling_size_MHz": 0.139, "highest_NQR_line_MHz": 0.037}, "O5": {"Vzz_1e21_V_per_m2": -4.24, "asymmetry": 0.11, "isotope": "17O", "quadrupole_coupling_size_MHz": 2.63, "highest_NQR_line_MHz": 0.786}, "O6": {"Vzz_1e21_V_per_m2": -0.56, "asymmetry": 0.49, "isotope": "17O", "quadrupole_coupling_size_MHz": 0.346, "highest_NQR_line_MHz": 0.1}, "O7": {"Vzz_1e21_V_per_m2": -3.25, "asymmetry": 0.17, "isotope": "17O", "quadrupole_coupling_size_MHz": 2.01, "highest_NQR_line_MHz": 0.6}, "O8": {"Vzz_1e21_V_per_m2": 0.87, "asymmetry": 0.31, "isotope": "17O", "quadrupole_coupling_size_MHz": 0.541, "highest_NQR_line_MHz": 0.159}, "O9": {"Vzz_1e21_V_per_m2": -0.169, "asymmetry": 0.92, "isotope": "17O", "quadrupole_coupling_size_MHz": 0.105, "highest_NQR_line_MHz": 0.028}}}, "structure": {"cell": {"a": 4.341, "b": 8.545, "c": 8.62}, "sites": [["Sr", "1a", 0, 0, 0], ["Mg", "1e", 0, 0.5, 0], ["Mg", "1g", 0, 0.5, 0.5], ["Mg", "2o", 0.5, 0.2595, 0], ["Mg", "2p", 0.5, 0.2517, 0.5], ["Mg", "2s", 0.5, 0, 0.2583], ["Mg", "2t", 0.5, 0.5, 0.2514], ["Mg", "4u", 0, 0.2556, 0.255], ["V", "1c", 0, 0, 0.5], ["O", "1b", 0.5, 0, 0], ["O", "1d", 0.5, 0, 0.5], ["O", "1f", 0.5, 0.5, 0], ["O", "1h", 0.5, 0.5, 0.5], ["O", "2m", 0, 0.2725, 0], ["O", "2n", 0, 0.2569, 0.5], ["O", "2q", 0, 0, 0.2655], ["O", "2r", 0, 0.5, 0.2548], ["O", "4v", 0.5, 0.25, 0.2507]], "relaxed_in": "r²SCAN+U (U = 1 eV on V)", "starting_structure": "a calculated one from the Materials Project"}, "ground_state": {"method": "r²SCAN+U", "program": "dft", "energy_above_hull_meV_per_atom": 112, "magnetic_order": "antiferromagnetic"}, "notes_on_the_results": {"notes": ["By Löwdin's projections, V's d orbitals hold 3.72 electrons, and dxy + dx²−y² − (dxz + dyz)/2 − dz² is −0.08, with z along the axis of Vzz. These counts move charge from anions to cations, so they compare only between sites with like neighbours, and to about 0.03 electron. A positive imbalance makes Vzz more positive, but uneven p orbitals, which aren't counted, often outweigh it.", "Where the asymmetry is near 1, Vzz's sign and axis say little.", "The remaining notes are on the crystal's structure and ground state.", "The lowest calculated mixture of competing phases rests on the fitted energy of V, with which that metal's compounds are usually off by 0.1 eV for each of its atoms, and seldom by over 0.3. Alloys and other metal-rich compounds of V are left out in r²SCAN+U, and one of them might lower the mixture."]}, "run_times": {"this_property": ["r²SCAN+U single point with electric field gradients (64 atoms, 81 k-points, spin-polarised): 46 s on 16 vCPUs (AMD EPYC).", "r²SCAN+U single point (64 atoms, 81 k-points, spin-polarised): 64 s on 16 vCPUs (AMD EPYC).", "Together these used 29 vCPU-minutes."]}}